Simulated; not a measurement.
{"formula": "PbDyCuSe3", "space_group": "Pnma", "property": "phonon spectrum", "method": {"name": "harmonic phonons by finite displacements in r²SCAN", "program": "Our DFT code for the forces and phonopy 4.13 for the interpolation, with our own scripts for the force constants and sums", "known_error": "In our tests of r²SCAN on insulators without moments, the highest optical frequency at Γ, without any longitudinal shift, was typically 1.3% from the measured one (91 crystals) and the entropy at 298 K 1.2% (62), with nine in ten within about 6 and 4%, but one soft polar mode was 30% too low."}, "notes": ["The force constants are from frozen waves at 8 distinct wavevectors, on a superlattice that is at least 8 Å across.", "The LO–TO splitting is from Born charges and ε∞ found by perturbation theory in our DFT code with r²SCAN.", "On a superlattice under 10 Å across the displacements may be off by 5% or more, since it has few of the long waves on which they rest.", "The sums over the modes are given whether or not the crystal survives to each temperature, and leave out anharmonicity and thermal expansion.", "The sums also lack the part of the 4f electrons that are held in the core.", "An instability between the calculated wavevectors could be missed, as could a weak one to a uniform strain.", "The Debye temperature is that of a Debye spectrum with the same mean frequency, and can lie far from the usual one, which rests on the sound waves.", "The dispersion's lines are in the reciprocal axes of the conventional cell, and run from Γ up to the wave that doubles the primitive cell. A point with * is interpolated, which is least sure for the lowest branches, and can make a real mode imaginary. At ζ = 0 the longitudinal modes have their shift for that direction. On a superlattice under 10 Å across, a low mode with * can be off by half or more, as one was in our test of HfVGe.", "Wavevectors q are in the reciprocal axes of the conventional cell.", "The vibrations are calculated without spin–orbit coupling, which can shift them with such heavy atoms.", "Our tests of these vibrations against measurement had no crystal with a partly filled 4f shell in the core.", "The remaining notes are on the crystal's structure and ground state.", "Dy is calculated as trivalent, with its 4f electrons held in the core, so their moment and levels are left out. Its PAW file is pslibrary's, regenerated with an added f projector that was set by agreement with VASP.", "r²SCAN puts Cu's and Ag's filled d levels too high, so such a compound's gap is typically 0.6 to 1.1 eV too narrow, and can close.", "With spin–orbit coupling a gap in r²SCAN is usually too narrow, so it needn't be nearer the real one than the gap without.", "The ground state's values with spin–orbit coupling are our DFT code's without it, plus the changes that VASP finds in r²SCAN, since our DFT code can't add it with our PAW files that hold 4f electrons in the core."], "caution": "The crystal's structure or ground state is in some doubt; see the notes after the results.", "structure": {"cell": {"a": 10.607, "b": 4.05, "c": 13.555}, "sites": [["Pb", "4c", 0.2219, 0.25, 0.004], ["Dy", "4c", 0.4795, 0.25, 0.2427], ["Cu", "4c", 0.2643, 0.25, 0.7215], ["Se", "4c", 0.0893, 0.25, 0.6066], ["Se", "4c", 0.2334, 0.25, 0.3293], ["Se", "4c", 0.453, 0.25, 0.6156]], "relaxed_in": "r²SCAN", "starting_structure": "a calculated one from the Materials Project"}, "values": {"has_imaginary_modes": false, "highest_frequency_cm-1": 202, "optical_frequencies_at_gamma_cm-1": [13, 14, 18, 19, 22, 35, 36, 36, 38, 42, 47, 50, 54, 55, 56, 64, 64, 66, 67, 67, 68, 68, 73, 77, 80, 81, 85, 86, 88, 89, 91, 113, 119, 119, 120, 121, 125, 130, 130, 131, 131, 133, 134, 135, 138, 141, 143, 145, 147, 147, 147, 150, 154, 156, 159, 159, 164, 165, 167, 172, 175, 176, 177, 179, 181, 186, 186, 191, 202], "frequencies_at_zone_boundary_cm-1": {"q = (0, 0, 1/2)": [13, 13, 16, 16, 16, 16, 31, 31, 33, 33, 38, 38, 40, 40, 48, 48, 52, 52, 66, 66, 66, 66, 68, 68, 75, 75, 80, 80, 87, 87, 89, 89, 94, 94, 116, 116, 120, 120, 123, 123, 130, 130, 132, 132, 132, 132, 137, 137, 144, 144, 146, 146, 146, 146, 155, 155, 159, 159, 164, 164, 172, 172, 173, 173, 176, 176, 180, 180, 189, 189, 201, 201], "q = (1/2, 0, 0)": [14, 14, 15, 15, 22, 22, 30, 30, 36, 36, 44, 44, 48, 48, 48, 48, 60, 60, 67, 67, 68, 68, 69, 69, 71, 71, 75, 75, 84, 84, 86, 86, 97, 97, 101, 101, 119, 119, 124, 124, 130, 130, 132, 132, 138, 138, 142, 142, 142, 142, 146, 146, 147, 147, 151, 151, 157, 157, 163, 163, 171, 171, 178, 178, 180, 180, 187, 187, 188, 188, 196, 196], "q = (1/2, 0, 1/2)": [14, 14, 15, 15, 23, 23, 27, 27, 40, 40, 43, 43, 45, 45, 52, 52, 60, 60, 66, 66, 67, 67, 68, 68, 71, 71, 76, 76, 83, 83, 86, 86, 97, 97, 99, 99, 119, 119, 123, 123, 131, 131, 131, 131, 139, 139, 140, 140, 145, 145, 145, 145, 147, 147, 150, 150, 157, 157, 162, 162, 172, 172, 176, 176, 181, 181, 184, 184, 193, 193, 194, 194], "q = (0, 1/2, 0)": [22, 22, 24, 24, 38, 38, 39, 39, 56, 56, 59, 59, 60, 60, 65, 65, 66, 66, 67, 67, 68, 68, 78, 78, 80, 80, 91, 91, 93, 93, 104, 104, 107, 107, 109, 109, 127, 127, 131, 131, 139, 139, 140, 140, 140, 140, 142, 142, 147, 147, 149, 149, 157, 157, 158, 158, 161, 161, 163, 163, 164, 164, 169, 169, 171, 171, 175, 175, 186, 186, 186, 186], "q = (0, 1/2, 1/2)": [23, 23, 23, 23, 38, 38, 39, 39, 54, 54, 57, 57, 62, 62, 64, 64, 67, 67, 68, 68, 69, 69, 78, 78, 80, 80, 90, 90, 94, 94, 104, 104, 104, 104, 109, 109, 127, 127, 131, 131, 139, 139, 139, 139, 140, 140, 144, 144, 146, 146, 150, 150, 158, 158, 158, 158, 162, 162, 163, 163, 163, 163, 168, 168, 171, 171, 175, 175, 186, 186, 186, 186], "q = (1/2, 1/2, 0)": [24, 24, 24, 24, 38, 38, 38, 38, 59, 59, 59, 59, 64, 64, 64, 64, 66, 66, 66, 66, 79, 79, 79, 79, 85, 85, 85, 85, 94, 94, 94, 94, 107, 107, 107, 107, 129, 129, 129, 129, 138, 138, 138, 138, 144, 144, 144, 144, 148, 148, 148, 148, 156, 156, 156, 156, 164, 164, 164, 164, 167, 167, 167, 167, 174, 174, 174, 174, 186, 186, 186, 186], "q = (1/2, 1/2, 1/2)": [24, 24, 24, 24, 38, 38, 38, 38, 59, 59, 59, 59, 64, 64, 64, 64, 66, 66, 66, 66, 79, 79, 79, 79, 85, 85, 85, 85, 94, 94, 94, 94, 107, 107, 107, 107, 128, 128, 128, 128, 139, 139, 139, 139, 143, 143, 143, 143, 147, 147, 147, 147, 157, 157, 157, 157, 164, 164, 164, 164, 167, 167, 167, 167, 175, 175, 175, 175, 186, 186, 186, 186]}, "dispersion_cm-1": {"(ζ, 0, 0)": {"ζ = 0": [0, 0, 0, 13, 14, 18, 19, 22, 35, 36, 38, 41, 42, 47, 50, 54, 55, 57, 63, 64, 66, 67, 67, 68, 73, 75, 77, 80, 83, 85, 88, 89, 91, 94, 113, 119, 119, 120, 121, 125, 130, 130, 131, 133, 134, 135, 138, 141, 143, 145, 147, 147, 147, 149, 150, 156, 156, 159, 164, 165, 167, 171, 175, 176, 177, 179, 181, 185, 186, 191, 193, 202], "ζ = 1/4*": [11, 12, 13, 14, 17, 23, 24, 28, 34, 36, 40, 43, 44, 46, 53, 53, 54, 59, 61, 66, 67, 67, 68, 68, 69, 76, 77, 80, 82, 83, 87, 88, 93, 95, 106, 113, 119, 119, 122, 125, 130, 130, 131, 133, 136, 136, 139, 141, 143, 144, 146, 147, 147, 148, 150, 153, 156, 158, 163, 163, 169, 173, 175, 178, 178, 180, 184, 186, 187, 191, 193, 200], "ζ = 1/2": [14, 14, 15, 15, 22, 22, 30, 30, 36, 36, 44, 44, 48, 48, 48, 48, 60, 60, 67, 67, 68, 68, 69, 69, 71, 71, 75, 75, 84, 84, 86, 86, 97, 97, 101, 101, 119, 119, 124, 124, 130, 130, 132, 132, 138, 138, 142, 142, 142, 142, 146, 146, 147, 147, 151, 151, 157, 157, 163, 163, 171, 171, 178, 178, 180, 180, 187, 187, 188, 188, 196, 196]}, "(0, ζ, 0)": {"ζ = 0": [0, 0, 0, 13, 14, 18, 22, 35, 35, 36, 38, 42, 47, 50, 51, 54, 55, 56, 63, 64, 66, 67, 67, 68, 69, 73, 77, 80, 81, 85, 86, 88, 89, 91, 113, 119, 120, 121, 125, 127, 130, 131, 131, 133, 134, 135, 138, 141, 143, 145, 147, 147, 147, 150, 154, 156, 159, 159, 164, 165, 167, 172, 175, 176, 177, 179, 181, 183, 186, 187, 191, 202], "ζ = 1/4*": [26, 27, 29, 34, 37, 43, 44, 45, 45, 48, 50, 51, 55, 57, 57, 61, 61, 66, 72, 73, 74, 77, 78, 81, 82, 82, 83, 85, 86, 86, 88, 89, 90, 93, 110, 113, 122, 127, 128, 130, 133, 136, 137, 138, 140, 140, 142, 143, 146, 146, 147, 152, 154, 155, 155, 157, 158, 159, 159, 160, 162, 167, 169, 169, 172, 175, 176, 178, 184, 184, 189, 190], "ζ = 1/2": [22, 22, 24, 24, 38, 38, 39, 39, 56, 56, 59, 59, 60, 60, 65, 65, 66, 66, 67, 67, 68, 68, 78, 78, 80, 80, 91, 91, 93, 93, 104, 104, 107, 107, 109, 109, 127, 127, 131, 131, 139, 139, 140, 140, 140, 140, 142, 142, 147, 147, 149, 149, 157, 157, 158, 158, 161, 161, 163, 163, 164, 164, 169, 169, 171, 171, 175, 175, 186, 186, 186, 186]}, "(0, 0, ζ)": {"ζ = 0": [0, 0, 0, 13, 14, 18, 19, 22, 35, 35, 36, 39, 42, 47, 50, 54, 55, 56, 64, 66, 67, 67, 68, 68, 73, 76, 80, 81, 85, 86, 88, 88, 91, 97, 114, 119, 119, 120, 121, 125, 130, 130, 131, 131, 133, 134, 135, 138, 141, 143, 145, 147, 147, 147, 154, 156, 157, 159, 164, 165, 167, 170, 172, 176, 177, 178, 180, 181, 187, 191, 200, 202], "ζ = 1/4*": [9, 11, 13, 14, 17, 18, 22, 22, 34, 35, 37, 39, 40, 46, 51, 51, 54, 54, 62, 66, 67, 68, 68, 71, 71, 77, 79, 82, 86, 88, 88, 90, 90, 97, 114, 118, 119, 121, 121, 124, 129, 131, 131, 131, 133, 133, 136, 137, 142, 144, 145, 146, 146, 147, 154, 155, 158, 159, 163, 165, 169, 170, 173, 175, 176, 177, 180, 181, 187, 190, 201, 202], "ζ = 1/2": [13, 13, 16, 16, 16, 16, 31, 31, 33, 33, 38, 38, 40, 40, 48, 48, 52, 52, 66, 66, 66, 66, 68, 68, 75, 75, 80, 80, 87, 87, 89, 89, 94, 94, 116, 116, 120, 120, 123, 123, 130, 130, 132, 132, 132, 132, 137, 137, 144, 144, 146, 146, 146, 146, 155, 155, 159, 159, 164, 164, 172, 172, 173, 173, 176, 176, 180, 180, 189, 189, 201, 201]}}, "density_of_states": {"bin_width_cm-1": 20, "percent_of_modes": [1, 9, 11, 15, 11, 4, 13, 17, 13, 6, 0]}, "mean_frequency_cm-1": 110, "mean_frequency_by_element_cm-1": {"Pb": 46, "Dy": 100, "Cu": 112, "Se": 134}, "debye_temperature_of_the_mean_frequency_K": 211, "widest_gap_cm-1": 0, "zero_point_energy_meV_per_atom": 20.4, "vibrational_free_energy_meV_per_atom": {"50 K": 19, "100 K": 11, "200 K": -18, "298 K": -59, "600 K": -228, "1000 K": -513}, "vibrational_entropy_J_per_K_mol_atoms": {"50 K": 8.5, "100 K": 19.9, "200 K": 35.1, "298 K": 44.6, "600 K": 61.8, "1000 K": 74.5}, "isochoric_heat_capacity_J_per_K_mol_atoms": {"50 K": 12.3, "100 K": 19.9, "200 K": 23.5, "298 K": 24.3, "600 K": 24.8, "1000 K": 24.9}, "isochoric_specific_heat_at_298_K_J_per_g_K": 0.217, "mean_on_site_force_constant_N_per_m": {"Pb": 32, "Dy": 111, "Cu": 55, "Se": 91}, "rms_displacement_along_one_axis_at_298_K_Å": {"Pb": 0.176, "Dy": 0.097, "Cu": 0.13, "Se": 0.1}, "rms_displacement_along_one_axis_at_0_K_Å": {"Pb": 0.047, "Dy": 0.036, "Cu": 0.054, "Se": 0.043}, "rms_displacement_by_axis_at_298_K_Å": {"Pb": {"a": 0.196, "b": 0.179, "c": 0.151}, "Dy": {"a": 0.095, "b": 0.086, "c": 0.109}, "Cu": {"a": 0.119, "b": 0.134, "c": 0.137}, "Se": {"a": 0.103, "b": 0.095, "c": 0.101}}}, "ground_state": {"method": "r²SCAN", "program": "our DFT code", "energy_above_hull_meV_per_atom": 0, "magnetic_order_without_4f_moments": "none"}, "notes_on_the_results": {"notes": ["The optical frequencies at Γ are without the shift of the longitudinal modes, which takes none above the highest.", "The zone's boundary is listed only where a wave doubles the cell. The softest mode there has 96% of its kinetic energy on Pb, and moves the atoms mostly along b. Pb moves furthest.", "The spectrum has no gap wider than 6 cm⁻¹.", "The remaining notes are on the crystal's structure and ground state.", "The ground state's band edges weren't searched for again with spin–orbit coupling, so its gap with that may be too wide."]}, "run_times": {"this_property": ["Our DFT code, r²SCAN single point (24 atoms, 48 k-points): 98 s on 4 vCPUs (Intel Xeon).", "Our DFT code, r²SCAN single point, 97 runs: from 21 s (24 atoms, 48 k-points) to 3.9 min (48 atoms, 24 k-points) on 16 vCPUs, summing to 3.0 h.", "Our DFT code, r²SCAN DFPT permittivity and Born charges with their ground state (24 atoms, 32 k-points, 224-point k-mesh for the field's response in a reduced basis): 25 min on 32 vCPUs (Intel Xeon).", "phonopy, phonon spectrum and thermal properties from given force constants (24 atoms): 8 s on 4 vCPUs (Intel Xeon).", "phonopy, phonon density of states from given force constants (24 atoms): 3 s on 4 vCPUs (Intel Xeon).", "phonopy, phonon dispersion from given force constants (24 atoms): 2 s on 4 vCPUs (Intel Xeon).", "Together these used 61 vCPU-hours."]}}